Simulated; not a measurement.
{"formula": "Fr2Rb2CdSb2", "space_group": "R-3m", "property": "spin–orbit splittings at the band edges", "method": {"name": "r²SCAN with spin–orbit coupling", "program": "dft", "known_error": "In our tests on 11 semiconductors with no atom heavier than tellurium, r²SCAN's split-off energies were typically 5% under the measured ones (in Carrier and Wei, arXiv:cond-mat/0403409), while its gaps are usually too narrow, and its spin splittings have had only one test against measurement (Sakano et al., arXiv:1205.3005)."}, "notes": ["The bands, and so the gap, were made self-consistent with spin–orbit coupling, with no atom moved.", "The crystal has an inversion, which with time reversal keeps every level twofold, so no band's spins are split.", "Coordinates of k are in the reciprocal axes of the conventional cell.", "The remaining notes are on the crystal's structure and ground state.", "Nearly all the compounds of Fr from which the hull is built are copies of like elements' compounds, so a missing competing phase is likelier than usual.", "Without spin–orbit coupling, a narrow gap in r²SCAN+rVV10 of a compound of Sb, Te, Hg or Tl can be too wide as well as too narrow."], "structure": {"cell": {"a": 6.332, "c": 31.985}, "sites": [["Fr", "6c", 0, 0, 0.2056], ["Rb", "6c", 0, 0, 0.3803], ["Cd", "3a", 0, 0, 0], ["Sb", "6c", 0, 0, 0.0828]], "relaxed_in": "r²SCAN+rVV10", "starting_structure": "a guess, made by putting other elements into another crystal's structure, with its cell estimated from like compounds, by learned potentials and a fit to DFT's volumes"}, "values": {"r²SCAN_gap_without_the_coupling_eV": 0.81, "r²SCAN_gap_with_the_coupling_eV": 0.8, "valence_top_at": "zone-boundary point k = (0.5, 0, 0.5)", "conduction_bottom_at": "Γ", "valence_spin_splitting_meV": 0, "valence_spin_splitting_coefficient_α_eV_Å": 0, "conduction_spin_splitting_meV": 0, "conduction_spin_splitting_coefficient_α_eV_Å": 0}, "ground_state": {"method": "r²SCAN+rVV10", "program": "dft", "energy_above_hull_meV_per_atom": 10, "magnetic_order": "none"}, "notes_on_the_results": {"notes": ["Without the coupling, neither edge is a threefold level that lies clear of the other bands, so no split-off energy is given."]}, "run_times": {"this_property": ["r²SCAN single point, 2 runs (7 atoms): 9 s (32 k-points) and 14 s (108 k-points) on 4 vCPUs.", "r²SCAN single point with band energies, 2 runs (7 atoms, 64 k-points): 23 s (bands at 21 k-points) and 34 s (bands at 57 k-points) on 4 vCPUs (Intel Xeon).", "r²SCAN+SOC single point with band energies (7 atoms, 49 k-points, with a search for the band edges over many further k-points): 98 s on 16 vCPUs (Intel Xeon).", "Together these used 31 vCPU-minutes."]}}